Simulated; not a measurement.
{"material": "amorphous SiO₂/largely crystalline HfO₂ with an oxide layer of 50% Ba and 50% Th", "family": "dipole layers between amorphous silica and largely crystalline hafnia", "design": {"dopant": "Ba", "codopant": "Th", "share": 50}, "added_cations_1e14_per_cm2": {"Ba": 3.63, "Th": 3.63}, "method": "Learned potentials made this structure. NEP89 quenched the two films, and PET-MAD relaxed them, and then, with every mass set to 25 u, melted the middle of the stack at 5000 K, held it at 3200 K for 4.5 ps, cooled it to 1400 K in 9 ps and then to 100 K, and relaxed it. r²SCAN at 500 eV (PAW, Γ point, dipole correction) then relaxed it for up to 12 steps, towards 0.12 eV/Å. Atoms tagged 0 stayed where the potentials put them, and those tagged 2 moved as one body. The undoped stacks' and crystalline oxides' values were calculated beforehand in the DFT code, with the same PAW files. A threshold shift is the vacuum step of a blank, which is the same stack with a layer of HfO₂, less this stack's.", "check_against_measurements": "This method missed its check: for six elements, differences between mean shifts were 0.32 V off, where 0.25 was allowed and predicting no change gives 0.44. That supports a large change's direction, and not its size. The other quantities are unchecked. No measured shift was compared for Ba. No measured shift was compared for Th.", "limits": "There is no silicon channel, gate metal or fixed charge, and the layer was put at the interface by hand. The potentials have no explicit long-range electrostatics. PET-MAD's energies favour large dipoles more than r²SCAN's do, so it probably exaggerates differences between layers. The slab's free faces can set its gap. The melt's height is fixed by an assumed volume for each oxide, which the added thickness mostly repeats.", "note": "This is one small glass. Its step scatters from glass to glass by 0.6 to 1.2 V, depending on the layer, so only the mean of many is a prediction. A state's shares are as the DFT code divides it among the atoms, and another division would give other shares.", "zero_of_the_shifts": "The blank only adds HfO₂ to HfO₂, which should shift nothing, yet its vacuum step lies 0.26 ± 0.05 V from that of the stack with no layer, for an unknown cause. So the zero of these shifts is unsure by about that much, and those from the blank were mostly more negative than the measured ones.", "threshold_shift_of_all_cells_V": {"mean": -1.018, "standard_error": 0.074, "cells": 128, "mean_from_the_stack_with_no_layer": -0.753}, "r2SCAN": {"vacuum_step_hafnia_less_silica_eV": -0.8, "slab_gap_eV": 3.754, "highest_filled_state_shares": {"O": 0.81, "Si": 0.01, "Hf": 0.0, "Th": 0.15, "Ba": 0.03}, "lowest_empty_state_shares": {"O": 0.51, "Si": 0.01, "Hf": 0.15, "Th": 0.14, "Ba": 0.19}, "threshold_shift_V": -0.588, "largest_force_left_eV_per_angstrom": 0.084, "dopants": {"Ba": {"effective_coordination_number": 5.65, "oxygen_bond_angstrom": 2.7, "share_of_its_oxygens_on_Si": 0.68, "share_of_its_oxygens_on_Hf": 0.27}, "Th": {"effective_coordination_number": 5.04, "oxygen_bond_angstrom": 2.311, "share_of_its_oxygens_on_Si": 0.61, "share_of_its_oxygens_on_Hf": 0.22}}, "Si_O_Si_bridges": 42, "oxygens_on_one_Si": 13, "O_O_bonds": 0}, "structure_from_the_learned_potentials": {"cell_angstrom": [10.5, 10.5, 30.0], "elements": "O O O Si O O Si Si O O O O O O Si O O Si Si O O O Si O O Si Si Si Si O O O Si Si O O O O O O O O O Si O Si O O O O O O Si Si Si O Si O Si O Si O O Si O Si Si O O O O O O O Hf O O O Hf O O O Hf O O O O Hf Hf Hf O Hf Hf Hf O Hf Hf O Hf O Hf Hf O O O Hf Hf O O O O O Hf O O O Hf O O O Hf Hf O Hf O Hf Hf O O O O O O O O O Hf O O O O O O O Th O O O Ba Th O O O Ba O Ba O Ba O O Th O Th O", "tags": "00101011101100111000011000001111010101111000110011001100011111110000110021212221121112122211212111211121221221111212221222212111111222112222121211111111111111111111", "positions_angstrom": [[1.993, 1.491, 8.985], [4.124, 2.274, 7.588], [1.405, 9.492, 12.279], [9.264, 4.665, 6.064], [8.571, 8.902, 10.191], [5.684, 2.677, 5.557], [4.676, 10.028, 9.661], [3.782, 4.033, 11.301], [8.23, 0.928, 10.369], [8.797, 4.752, 7.618], [5.677, 8.351, 14.913], [0.926, 5.895, 9.994], [2.145, 7.383, 8.048], [10.11, 0.345, 8.74], [6.55, 5.325, 10.684], [7.485, 8.218, 12.415], [3.482, 3.611, 9.792], [0.971, 0.713, 7.978], [4.201, 2.12, 5.982], [4.209, 0.537, 5.62], [8.827, 8.846, 6.074], [4.157, 2.715, 12.165], [8.706, 10.297, 9.322], [0.707, 1.694, 6.695], [6.186, 9.282, 6.053], [2.077, 8.446, 6.816], [9.853, 7.606, 6.383], [4.667, 9.713, 6.441], [5.06, 1.38, 11.863], [3.021, 8.437, 15.422], [7.766, 4.899, 11.672], [6.578, 4.507, 9.287], [0.854, 7.152, 9.013], [9.143, 4.032, 11.368], [7.365, 2.613, 7.688], [5.094, 5.047, 11.392], [4.688, 10.034, 8.03], [5.925, 9.237, 10.337], [2.614, 7.207, 11.387], [0.815, 8.463, 10.007], [4.699, 0.263, 12.941], [10.065, 7.369, 8.01], [2.804, 2.816, 5.409], [7.881, 3.848, 8.605], [3.286, 9.468, 10.256], [8.192, 1.345, 11.926], [1.689, 9.894, 7.42], [1.978, 3.761, 7.686], [10.476, 4.734, 11.855], [6.72, 6.864, 10.294], [3.549, 8.567, 6.14], [7.71, 10.076, 8.077], [4.506, 8.87, 15.963], [1.292, 5.853, 11.653], [2.926, 2.761, 8.555], [8.186, 3.61, 5.391], [1.425, 3.113, 6.301], [4.855, 1.034, 10.283], [9.909, 9.867, 16.294], [8.636, 0.197, 12.961], [7.159, 8.323, 10.85], [9.071, 2.663, 12.26], [6.625, 1.736, 12.217], [2.074, 8.708, 11.034], [9.304, 6.249, 5.647], [7.235, 2.443, 6.065], [7.643, 9.903, 6.466], [7.726, 0.898, 5.775], [8.944, 3.56, 9.814], [2.553, 4.793, 12.009], [0.268, 4.088, 5.73], [0.856, 7.983, 5.832], [8.26, 4.814, 24.557], [9.351, 8.271, 20.946], [1.716, 3.061, 24.181], [0.438, 5.006, 16.974], [8.258, 1.315, 24.552], [0.244, 10.062, 22.795], [9.631, 8.312, 23.082], [3.981, 3.009, 18.858], [6.809, 1.365, 20.775], [0.242, 3.064, 22.794], [5.358, 8.513, 19.244], [4.952, 8.148, 17.335], [1.514, 4.798, 20.592], [2.967, 10.069, 22.598], [4.095, 8.155, 20.794], [1.716, 10.062, 24.183], [1.717, 6.561, 24.176], [6.967, 6.562, 24.184], [6.347, 6.543, 18.99], [2.638, 3.05, 20.465], [4.382, 8.314, 23.079], [2.62, 10.076, 20.477], [3.011, 8.314, 24.549], [7.931, 10.114, 20.511], [7.893, 6.572, 20.498], [6.529, 10.176, 18.911], [6.963, 3.061, 24.181], [1.252, 10.057, 18.963], [7.988, 3.098, 20.443], [0.024, 4.88, 19.115], [0.568, 1.313, 24.609], [6.854, 8.364, 20.682], [3.011, 4.811, 24.547], [9.63, 1.312, 23.082], [0.036, 1.258, 19.109], [5.819, 8.316, 24.609], [5.492, 3.061, 22.791], [4.096, 1.412, 20.957], [9.356, 1.376, 20.868], [7.266, 1.977, 15.267], [5.358, 1.35, 19.366], [2.969, 6.564, 22.593], [3.705, 5.826, 18.717], [5.495, 6.564, 22.795], [4.378, 1.311, 23.081], [0.57, 4.815, 24.607], [9.141, 6.546, 18.9], [8.218, 10.062, 22.598], [6.966, 10.062, 24.181], [9.628, 4.813, 23.082], [8.261, 8.312, 24.555], [5.327, 4.77, 19.402], [0.57, 8.31, 24.608], [2.662, 6.502, 20.374], [0.081, 8.363, 19.299], [6.828, 4.812, 20.804], [9.251, 10.064, 19.06], [1.535, 1.358, 20.629], [9.344, 4.817, 20.874], [8.217, 6.562, 22.599], [0.245, 6.562, 22.787], [5.818, 4.812, 24.606], [1.841, 2.597, 15.601], [9.288, 3.109, 18.842], [4.382, 4.812, 23.077], [5.816, 1.312, 24.608], [2.964, 3.058, 22.594], [3.009, 1.314, 24.557], [4.085, 4.75, 20.984], [8.214, 3.066, 22.597], [1.596, 8.295, 20.723], [5.497, 10.063, 22.788], [9.76, 8.541, 13.073], [0.296, 9.572, 14.922], [2.728, 5.629, 15.415], [10.315, 8.511, 17.175], [2.456, 0.48, 14.305], [2.574, 3.969, 16.913], [6.479, 3.094, 18.932], [1.21, 6.67, 18.856], [0.8, 6.778, 12.957], [7.643, 7.337, 16.605], [4.673, 10.494, 15.924], [4.186, 6.809, 13.422], [10.265, 0.804, 16.97], [9.524, 2.943, 15.661], [1.31, 3.075, 18.74], [9.513, 7.138, 14.812], [6.606, 0.194, 14.567], [8.354, 9.702, 15.825], [1.056, 7.023, 15.738], [4.046, 10.185, 19.083]]}, "structure_after_r2SCAN": {"cell_angstrom": [10.5, 10.5, 30.0], "elements": "O O O Si O O Si Si O O O O O O Si O O Si Si O O O Si O O Si Si Si Si O O O Si Si O O O O O O O O O Si O Si O O O O O O Si Si Si O Si O Si O Si O O Si O Si Si O O O O O O O Hf O O O Hf O O O Hf O O O O Hf Hf Hf O Hf Hf Hf O Hf Hf O Hf O Hf Hf O O O Hf Hf O O O O O Hf O O O Hf O O O Hf Hf O Hf O Hf Hf O O O O O O O O O Hf O O O O O O O Th O O O Ba Th O O O Ba O Ba O Ba O O Th O Th O", "tags": "00101011101100111000011000001111010101111000110011001100011111110000110021212221121112122211212111211121221221111212221222212111111222112222121211111111111111111111", "positions_angstrom": [[1.993, 1.491, 8.985], [4.124, 2.274, 7.588], [1.31, 9.489, 12.235], [9.264, 4.665, 6.064], [8.542, 8.922, 10.21], [5.684, 2.677, 5.557], [4.621, 10.046, 9.653], [3.752, 4.087, 11.262], [8.223, 0.951, 10.353], [8.797, 4.752, 7.618], [5.42, 8.384, 14.794], [0.863, 5.882, 9.974], [2.145, 7.383, 8.048], [10.11, 0.345, 8.74], [6.512, 5.37, 10.64], [7.39, 8.199, 12.385], [3.485, 3.654, 9.756], [0.971, 0.713, 7.978], [4.201, 2.12, 5.982], [4.209, 0.537, 5.62], [8.827, 8.846, 6.074], [4.116, 2.782, 12.141], [8.7, 10.308, 9.322], [0.707, 1.694, 6.695], [6.186, 9.282, 6.053], [2.077, 8.446, 6.816], [9.853, 7.606, 6.383], [4.667, 9.713, 6.441], [4.952, 1.421, 11.81], [2.767, 8.408, 15.338], [7.725, 4.937, 11.638], [6.573, 4.522, 9.263], [0.854, 7.152, 9.013], [9.081, 4.027, 11.366], [7.365, 2.613, 7.688], [5.053, 5.109, 11.346], [4.688, 10.034, 8.03], [5.893, 9.3, 10.336], [2.539, 7.203, 11.348], [0.778, 8.469, 9.974], [4.546, 0.306, 12.868], [10.065, 7.369, 8.01], [2.804, 2.816, 5.409], [7.881, 3.848, 8.605], [3.243, 9.456, 10.24], [8.09, 1.348, 11.908], [1.689, 9.894, 7.42], [1.978, 3.761, 7.686], [10.428, 4.704, 11.835], [6.698, 6.899, 10.209], [3.549, 8.567, 6.14], [7.71, 10.076, 8.077], [4.25, 8.856, 15.868], [1.223, 5.843, 11.629], [2.926, 2.761, 8.555], [8.186, 3.61, 5.391], [1.425, 3.113, 6.301], [4.738, 1.071, 10.234], [9.622, 9.833, 16.197], [8.489, 0.201, 12.949], [7.1, 8.344, 10.819], [8.954, 2.676, 12.284], [6.524, 1.744, 12.126], [2.019, 8.712, 11.014], [9.304, 6.249, 5.647], [7.235, 2.443, 6.065], [7.643, 9.903, 6.466], [7.726, 0.898, 5.775], [8.92, 3.54, 9.819], [2.493, 4.794, 11.966], [0.268, 4.088, 5.73], [0.856, 7.983, 5.832], [7.851, 4.706, 24.405], [8.958, 8.16, 20.8], [1.307, 2.954, 24.029], [0.143, 4.884, 16.822], [7.849, 1.207, 24.401], [-0.165, 9.955, 22.644], [9.222, 8.204, 22.931], [3.628, 2.91, 18.703], [6.421, 1.261, 20.624], [-0.167, 2.956, 22.642], [4.998, 8.396, 19.119], [4.691, 8.047, 17.186], [1.134, 4.702, 20.416], [2.558, 9.962, 22.446], [3.707, 8.041, 20.649], [1.308, 9.955, 24.032], [1.308, 6.453, 24.025], [6.558, 6.454, 24.033], [6.004, 6.427, 18.846], [2.267, 2.942, 20.317], [3.974, 8.206, 22.928], [2.249, 9.973, 20.33], [2.602, 8.206, 24.398], [7.551, 10.009, 20.359], [7.527, 6.461, 20.346], [6.167, 10.062, 18.771], [6.554, 2.954, 24.03], [0.897, 9.964, 18.827], [7.615, 2.995, 20.292], [-0.338, 4.778, 18.956], [0.159, 1.205, 24.458], [6.472, 8.253, 20.543], [2.602, 4.704, 24.396], [9.221, 1.205, 22.93], [-0.326, 1.175, 18.981], [5.41, 8.208, 24.458], [5.084, 2.953, 22.64], [3.71, 1.31, 20.793], [8.96, 1.28, 20.721], [6.941, 2.012, 15.152], [4.996, 1.236, 19.213], [2.56, 6.456, 22.442], [3.359, 5.745, 18.58], [5.086, 6.456, 22.643], [3.969, 1.204, 22.93], [0.161, 4.707, 24.455], [8.797, 6.453, 18.742], [7.809, 9.955, 22.447], [6.557, 9.955, 24.03], [9.22, 4.705, 22.93], [7.852, 8.205, 24.403], [4.975, 4.668, 19.268], [0.161, 8.202, 24.456], [2.287, 6.404, 20.215], [-0.286, 8.274, 19.177], [6.443, 4.704, 20.675], [8.892, 9.963, 18.928], [1.154, 1.259, 20.502], [8.959, 4.725, 20.716], [7.808, 6.455, 22.447], [-0.164, 6.454, 22.636], [5.41, 4.704, 24.455], [1.471, 2.528, 15.406], [8.941, 3.025, 18.708], [3.973, 4.704, 22.926], [5.408, 1.204, 24.456], [2.555, 2.95, 22.443], [2.6, 1.206, 24.406], [3.699, 4.643, 20.831], [7.806, 2.958, 22.446], [1.207, 8.192, 20.591], [5.088, 9.956, 22.637], [9.646, 8.515, 13.016], [0.043, 9.588, 14.845], [2.497, 5.538, 15.39], [10.002, 8.471, 17.064], [2.253, 0.449, 14.215], [2.266, 3.811, 16.786], [6.124, 2.992, 18.785], [0.864, 6.603, 18.665], [0.732, 6.761, 12.923], [7.37, 7.271, 16.475], [4.419, 10.478, 15.884], [3.921, 6.738, 13.469], [9.94, 0.769, 16.877], [9.278, 2.88, 15.424], [0.968, 2.958, 18.59], [9.337, 7.094, 14.727], [6.372, 0.177, 14.498], [8.072, 9.658, 15.736], [0.826, 6.936, 15.77], [3.686, 10.062, 18.944]]}, "run_times": ["melt and quench of 2 cells with the learned potential PET-MAD, 64 runs (164 atoms): 2,105 to 6,146 s each on 4 vCPUs (AMD EPYC, Intel Xeon).", "r²SCAN relaxation, 128 runs (164 atoms): 163 to 2,644 s each on 16 vCPUs (AMD EPYC, Intel Xeon).", "HSE06 single point, 4 runs (164 atoms): 470 to 730 s each on 16 vCPUs (AMD EPYC, Intel Xeon)."]}